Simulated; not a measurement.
{"formula": "C10H7Br3N2O", "space_group": "P-1", "property": "band gap", "method": {"name": "HSE06, without phonons or spin–orbit coupling, but for the values that name the coupling", "program": "dft", "known_error": ""}, "notes": ["HSE06's band edges were sought on its k-mesh, at points where the ground state's bands lie at or near their edges, and where its own levels pointed to a narrower gap. So a place that symmetry doesn't fix is usually taken from those bands, and is only rough.", "Coordinates of k are in the reciprocal axes of the conventional cell."], "values": {"band_gap_eV": 3.01, "gap_type": "indirect, but nearly direct", "valence_top_at": "zone-boundary point k = (0, 0.5, 0)", "conduction_bottom_at": "zone-boundary point k = (0, 0.5, 0.5)", "least_direct_gap_eV": 3.04, "least_direct_gap_at": "near k = (−0.05, 0.38, 0.29)", "band_gap_with_spin_orbit_eV": 3.01}, "structure": {"cell": {"a": 7.439, "b": 7.77, "c": 10.699, "alpha": 86.23, "beta": 88.37, "gamma": 65.81}, "sites": [["C", "2i", 0.0366, 0.1519, 0.3141], ["C", "2i", 0.1092, 0.9125, 0.7145], ["C", "2i", 0.1145, 0.0084, 0.8273], ["C", "2i", 0.1199, 0.7284, 0.5042], ["C", "2i", 0.1327, 0.6311, 0.395], ["C", "2i", 0.2059, 0.1223, 0.2281], ["C", "2i", 0.2709, 0.7894, 0.525], ["C", "2i", 0.2876, 0.597, 0.3132], ["C", "2i", 0.4293, 0.7568, 0.4426], ["C", "2i", 0.4343, 0.6606, 0.3383], ["H", "2i", 0.0199, 0.9497, 0.1177], ["H", "2i", 0.0189, 0.5822, 0.3785], ["H", "2i", 0.1556, 0.1261, 0.8057], ["H", "2i", 0.2621, -0.0101, 0.182], ["H", "2i", 0.2978, 0.5215, 0.2297], ["H", "2i", 0.3232, 0.1415, 0.275], ["H", "2i", 0.4601, 0.1916, 0.5385], ["O", "2i", 0.3878, 0.949, 0.6512], ["N", "2i", 0.034, 0.2392, 0.4163], ["N", "2i", 0.2587, 0.8871, 0.6317], ["Br", "2i", 0.1219, 0.3172, 0.0881], ["Br", "2i", 0.3287, 0.836, 0.9411], ["Br", "2i", 0.3548, 0.3902, 0.7768]], "relaxed_in": "r²SCAN+rVV10", "starting_structure": "a measured one from the Crystallography Open Database"}, "ground_state": {"method": "r²SCAN+rVV10", "program": "dft", "energy_above_hull_meV_per_atom": 363, "band_gap_eV": 2.35, "magnetic_order": "none"}, "notes_on_the_results": {"notes": ["At their nearest, the two edges' k-points lie 0.29 Å⁻¹ apart.", "Spin–orbit coupling doesn't change the gap in r²SCAN on this structure, and so is taken not to change HSE06's."]}, "run_times": {"this_property": ["HSE06 single point with band energies (46 atoms, 18 k-points, bands at 7 k-points): 37 s on 32 vCPUs (Intel Xeon).", "r²SCAN single point, 2 runs (46 atoms): 12 s (18 k-points) and 26 s (75 k-points) on 16 vCPUs (Intel Xeon).", "r²SCAN single point with band energies, 3 runs (46 atoms, 18 k-points): from 7 s (bands at 30 k-points) to 21 s (bands at 59 k-points) on 16 vCPUs, summing to 49 s.", "r²SCAN+SOC single point with band energies (46 atoms, 18 k-points, with a search for the band edges over many further k-points): 34 s on 16 vCPUs (Intel Xeon).", "Together these used 52 vCPU-minutes.", "Of these, the runs added for a study of the band edges with spin–orbit coupling (methods run: r²SCAN, r²SCAN+SOC) used 32 vCPU-minutes.", "A calculation may also rest on runs that weren't added for it."]}}